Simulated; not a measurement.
{"formula": "BaCuMnSe3", "space_group": "Cmcm", "property": "magnetocrystalline anisotropy and orbital moments", "method": {"name": "r²SCAN with spin–orbit coupling, in the projected form, by second variation, summed by tetrahedra, without the spins' canting", "program": "dft", "known_error": "On 20 ferromagnetic metals in our tests, given their measured structures and orders, it had the measured easy direction for 16 and the anisotropy constant within a factor of two for 10, but another order can reverse its sign. r²SCAN has no unique form for spins that can tilt. On 60 random magnets with small cells, in the DFT code but with smearing, older PAW data and coarser k-meshes, the spin–orbit part in its multicollinear form, which we trust less, differed from the projected form's by a median of 21%, and had the other sign for 6."}, "notes": ["The anisotropy field is 2K/M, the magnetic hardness is √(K/μ₀M²), and the bound on the energy product is for a coercivity as large as that field.", "The anisotropy is for 0 K, and includes the dipolar energy. We haven't tested the orbital moments against measurements.", "An element's sites are numbered as they come in the structure.", "The remaining notes are on the crystal's structure and ground state.", "Without a U, r²SCAN can turn an insulating sulfide or selenide with moments into a metal, as r²SCAN did GaV₄S₈ in our tests, though most such metals had no gap in HSE06 either.", "r²SCAN can give a metal moments that are too large, or that the real one lacks, and can choose the wrong order."], "structure": {"cell": {"a": 4.048, "b": 13.784, "c": 10.063}, "sites": [["Ba", "4c", 0, 0.2496, 0.25], ["Cu", "4c", 0, 0.5362, 0.25], ["Mn", "4a", 0, 0, 0], ["Se", "4c", 0, 0.9403, 0.25], ["Se", "8f", 0, 0.3721, 0.546]], "relaxed_in": "r²SCAN", "starting_structure": "a calculated one from the Alexandria database"}, "values": {"anisotropy_constant_MJ_per_m3": 0.39, "anisotropy_energy_meV_per_magnetic_atom": 0.34, "easy_axis": "c", "hard_axis": "b", "direction_is_clear_of_the_k_point_error": true, "anisotropy_field_T": 2.9, "magnetic_hardness_parameter": 2.09, "bound_on_the_energy_product_kJ_per_m3": 22, "spin_magnetisation_T": 0.33, "orbital_moments_μB": {"spins along c": {"Cu": 0.007, "Mn": 0.02, "Se1": 0.007, "Se2": 0.023}, "spins along a": {"Cu": 0.001, "Mn": 0.015, "Se1": 0.019, "Se2": 0.01}}}, "ground_state": {"method": "r²SCAN", "program": "dft", "energy_above_hull_meV_per_atom": 48, "magnetic_order": "ferromagnetic"}, "notes_on_the_results": {"notes": ["Spin–orbit coupling is added to the collinear state by second variation. In r²SCAN the spin moments within atomic spheres are Cu −0.11, Mn 4.16, Se1 −0.08, Se2 −0.04 μB.", "The easiest direction is c. Spins along a cost 0.339 meV per magnetic atom more, and along b, the hardest, 0.593. The barrier between the first two is K = 0.387 MJ/m³, to within about 0.057 from the k-points and how they are summed.", "In meV per magnetic atom, the energy along a less that along c is made of +0.47 from spin–orbit coupling in second variation with smearing, −0.10 from removing the smearing and −0.03 from the dipolar fields between the atoms (without a sample's shape). Half the change in each element's spin–orbit energy is Ba −0.03, Cu +0.17, Mn −0.06, Se +0.43. That splits what two elements cause together equally between them, and would add up to the first part if second order were exact.", "Orbital moments are means over a site's atoms, projected on orthogonalised (Löwdin) atomic orbitals, in second variation, and positive where parallel to the atom's spin.", "The dipolar part is summed over the spin density of the run without spin–orbit coupling. It leaves out each atom's field on itself, taking an atom to be all the points that lie nearest to it.", "In its projected form, r²SCAN sees the spin density only along the direction that is being tested, so a tilt of the spins away from that direction has no exchange field. Symmetry lets the spins cant when they lie along some of these directions. The projected form leaves out the energy of that canting, which can exceed the whole anisotropy, and reverse its sign.", "The finest k-mesh has 1,152 points. The directions' energies are summed on it by tetrahedra, which have no smearing but converge more slowly with the k-mesh. The density, the spin and orbital moments and the elements' shares have a Gaussian smearing of 0.1 eV. The PAW data and the cutoff, of 528 eV, are the defaults of the DFT code."]}, "run_times": {"this_property": ["r²SCAN single point (12 atoms, 144 k-points, spin-polarised): 29 s on 8 vCPUs (Intel Xeon).", "NumPy and SciPy, dipolar sum over the spin density: 7 s on 8 vCPUs (Intel Xeon).", "r²SCAN single point with force-theorem magnetic anisotropy, continued from the converged state (12 atoms, 144 k-points, 1,152-point k-mesh for the non-self-consistent bands, spin-polarised): 3.7 min on 8 vCPUs (Intel Xeon).", "Together these used 34 vCPU-minutes."]}}